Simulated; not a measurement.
{"formula": "MgScNb2N4", "space_group": "P2/m", "property": "electric field gradients and quadrupole couplings", "method": {"name": "r²SCAN", "program": "dft", "known_error": "In our tests on 74 crystals, 83 quadrupole couplings of various elements lay typically 10% from the measured ones, and within 25% four times in five, though small ones can be far off."}, "notes": ["The gradients are for atoms at rest. Vzz is the tensor's principal value of largest size. A coupling is the size of eQVzz/h, for the isotope's tabulated quadrupole moment Q (Stone, IAEA, INDC(NDS)-0833, 2021). A site's number counts its element's sites in the structure's order."], "caution": "Some of these results are doubtful; see the notes after them.", "values": {"sites": {"Mg": {"Vzz_1e21_V_per_m2": -0.13, "asymmetry": 0.56, "isotope": "25Mg", "quadrupole_coupling_size_MHz": 0.606, "highest_NQR_line_MHz": 0.172}, "Sc": {"Vzz_1e21_V_per_m2": 0.28, "asymmetry": 0.09, "isotope": "45Sc", "quadrupole_coupling_size_MHz": 1.51, "highest_NQR_line_MHz": 0.322}, "Nb1": {"Vzz_1e21_V_per_m2": -4.01, "asymmetry": 0.28, "Vzz_axis": "at 47° to its shortest bond (to N)", "isotope": "93Nb", "quadrupole_coupling_size_MHz": 31.0, "highest_NQR_line_MHz": 5.14}, "Nb2": {"Vzz_1e21_V_per_m2": -2.93, "asymmetry": 0.19, "Vzz_axis": "at 52° to its shortest bond (to N)", "isotope": "93Nb", "quadrupole_coupling_size_MHz": 22.7, "highest_NQR_line_MHz": 3.77}, "N1": {"Vzz_1e21_V_per_m2": 0.51, "asymmetry": 0.7, "isotope": "14N", "quadrupole_coupling_size_MHz": 0.253, "highest_NQR_line_MHz": 0.234}, "N2": {"Vzz_1e21_V_per_m2": -0.58, "asymmetry": 0.26, "isotope": "14N", "quadrupole_coupling_size_MHz": 0.287, "highest_NQR_line_MHz": 0.234}}}, "structure": {"cell": {"a": 5.326, "b": 3.085, "c": 5.485, "beta": 108.96}, "sites": [["Mg", "1a", 0, 0, 0], ["Sc", "1e", 0.5, 0.5, 0], ["Nb", "1f", 0, 0.5, 0.5], ["Nb", "1g", 0.5, 0, 0.5], ["N", "2m", 0.2461, 0, 0.7484], ["N", "2n", 0.2499, 0.5, 0.2541]], "relaxed_in": "r²SCAN", "starting_structure": "a calculated one from the Alexandria database"}, "ground_state": {"method": "r²SCAN", "program": "dft", "energy_above_hull_meV_per_atom": 109, "magnetic_order": "none"}, "notes_on_the_results": {"notes": ["By Löwdin's projections, Nb1's d orbitals hold 3.78 electrons, and dxy + dx²−y² − (dxz + dyz)/2 − dz² is −0.11, with z along the axis of Vzz; Nb2's d orbitals hold 3.77 electrons, and dxy + dx²−y² − (dxz + dyz)/2 − dz² is −0.08, with z along the axis of Vzz. These counts move charge from anions to cations, so they compare only between sites with like neighbours, and to about 0.03 electron. A positive imbalance makes Vzz more positive, but uneven p orbitals, which aren't counted, often outweigh it.", "At Mg, Sc, N1 and N2, a coarser mesh of k-points may change the gradient by up to a quarter, or by 0.04 × 10²¹ V/m² where it is small."]}, "run_times": {"this_property": ["r²SCAN single point with electric field gradients, 2 runs (8 atoms): 11 s (2,112 k-points) and 25 s (4,394 k-points) on 16 vCPUs (AMD EPYC).", "r²SCAN single point (8 atoms, 1,008 k-points): 10 s on 16 vCPUs (AMD EPYC).", "Together these used 12 vCPU-minutes."]}}